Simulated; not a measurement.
{"formula": "Ag2AuGe", "space_group": "C2/c", "property": "optical response and colour of a metal", "method": {"name": "r²SCAN", "program": "dft", "known_error": "In our tests on 21 metals, its reflectance near 633 nm missed the measured one by 4 percentage points in the median, but by 19 to 28 in copper, TiN and AuAl₂, and in an earlier test by 38 in VN."}, "notes": ["The spectrum is that of independent particles, without local fields or spin–orbit coupling. The free electrons' damping isn't calculated, but taken as 0.1 eV. The transitions between bands are smeared by 0.1 eV, and their lifetimes, which would smooth peaks and dips, are left out.", "A reflectance is a flat surface's at normal incidence, and the colour is that of its mirror reflection in daylight. They and ε are means over polarisations. The film is free-standing and has that mean ε, and the sunlight is AM1.5G. The sphere is far smaller than the wavelength, and a value for a range is a mean over photon energy.", "r²SCAN puts the filled d bands of Ag and Au too high, so any transitions from them begin too low, in a true metal by some tenths of an eV.", "The lowest plasmon is taken as the first energy at which ε₁ rises through zero with an ε₂ under 2, or under 5 if that zero is sharp. The strongest peak of energy loss can lie far higher. Over 8 eV ε₁ often grazes zero, so the plasmon can be many eV wide, and another zero could have counted. Its energy hasn't been tested against measurement."], "values": {"unscreened_plasma_energy_of_free_electrons_eV": 6.85, "least_unscreened_plasma_energy_over_polarisations_eV": 5.69, "polarisation_of_plasmon_and_onset": "in the direction in which the crystal conducts best", "lowest_plasmon_eV": 10.85, "interband_onset_eV": null, "reflectance_percent": {"450 nm": 66, "550 nm": 72, "633 nm": 73, "650 nm": 73}, "permittivity_at_633_nm": {"ε1": -17, "ε2": 16}, "interband_ε2": {"0.5 eV": 69, "0.75 eV": 56, "1 eV": 43, "1.25 eV": 29, "1.5 eV": 23, "2 eV": 15, "3 eV": 7.8, "5 eV": 5.0}, "plasmonic_quality_−ε1/ε2_at_633_nm": 1.0, "colour_CIELAB": {"L*": 88, "a*": -1, "b*": 4, "C*": 5}, "sunlight_absorbed_by_an_opaque_piece_percent": 25, "daylight_through_a_10_nm_film_percent": 27, "width_of_hyperbolic_range_eV": 0.0, "absorption_of_a_small_sphere_in_water_um2_per_um3": {"400 to 700 nm": 17, "700 to 1350 nm": 3.1}, "mean_interband_ε2_from_800_to_2500_nm": 42}, "structure": {"cell": {"a": 9.792, "b": 5.163, "c": 5.904, "beta": 106.26}, "sites": [["Ag", "8f", 0.2318, -0.0024, 0.1127], ["Au", "4e", 0, 0.7588, 0.25], ["Ge", "4e", 0, 0.2603, 0.25]], "relaxed_in": "r²SCAN", "starting_structure": "a calculated one from the Alexandria database"}, "ground_state": {"method": "r²SCAN", "program": "dft", "energy_above_hull_meV_per_atom": 137, "magnetic_order": "none"}, "notes_on_the_results": {"notes": ["The free electrons' plasma energy is 6.85 eV (8.2 along b, 6.5 at 14° from c and 5.7 at 31° from a). The plasmon is given for light polarised in the direction in which the crystal conducts best. That polarisation's ε₁ first rises through zero at 9.67 eV, but with an ε₂ of 2.2 that is too damped to count as a plasmon. With such a loss a zero counts only if its width is under a fifth of its energy, and this one's width is more than that energy. The lowest zero that is sharp, or has little loss, is the plasmon at 10.85 eV.", "For light polarised in the direction in which the crystal conducts best, the ε₂ of the transitions between bands is already over 1 at 0.3 eV, the lowest energy that is looked at, so no onset is given. A clear window, in which it stays under 1 just above the plasmon, is looked for only where the plasmon lies under 5 eV.", "At 633 nm, by axis, ε is −26 + 15i along b, −16 + 16i at 11° from c and −8.9 + 17i at 27° from a. Depending on the polarisation, the reflectance runs from 63 to 83%, a contrast of 20 points.", "The absorption of a small sphere of it in water has no strong, clear peak between 0.5 and 5 eV, but rises to 91 μm² per μm³ by 5 eV. The sphere's plasmon needs ε₁ near −3.5 and a small ε₂."]}, "run_times": {"this_property": ["r²SCAN single point with independent-particle optics (8 atoms, 480 k-points, 240-point k-mesh for the optics, 116 bands, k·p interpolation between the k-points): 2.9 min on 4 vCPUs (Intel Xeon)."]}}